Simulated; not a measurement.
{"formula": "Y2RuGe", "space_group": "Amm2", "property": "band gap", "method": {"name": "HSE06, without phonons or spin–orbit coupling", "program": "dft", "known_error": "In our tests HSE06 closed several narrow gaps, of up to 0.3 eV, and an optical one of 0.75 eV. A zero can also be false where the real crystal has a lower symmetry."}, "values": {"band_gap_eV": 0.0}, "structure": {"cell": {"a": 3.804, "b": 4.265, "c": 10.936}, "sites": [["Y", "2a", 0, 0, 0], ["Y", "2b", 0.5, 0, 0.2819], ["Ru", "2a", 0, 0, 0.7314], ["Ge", "2b", 0.5, 0, 0.579]], "relaxed_in": "r²SCAN", "starting_structure": "a calculated one from the Alexandria database"}, "ground_state": {"method": "r²SCAN", "program": "dft", "energy_above_hull_meV_per_atom": 54, "band_gap_eV": 0.0, "magnetic_order": "none"}, "run_times": {"this_property": ["HSE06 single point with band energies (4 atoms, 192 k-points, bands at 6 k-points): 16 s on 16 vCPUs (AMD EPYC)."]}}